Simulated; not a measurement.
{"formula": "ErSeF", "space_group": "Pnma", "property": "Bader charges", "method": {"name": "r²SCAN, with Bader's analysis of the density", "program": "our DFT code", "known_error": "In our tests on ten compounds of lanthanides with 4f in the core, our DFT code's charge on the lanthanide was 0.03 to 0.08 e higher than VASP's, and no other element's differed by more."}, "notes": ["Sites are numbered by element in the order of the structure's list, and are given only where an element's atoms differ by 0.05 e or more.", "A Bader charge is not an oxidation state: in a salt it's usually smaller, and in an alloy it also counts how the atoms share the space.", "Our own script averages the atoms' charges, and gives any maximum of the density on a bond between two like atoms of a non-metal or metalloid to those atoms.", "The remaining notes are on the crystal's structure and ground state.", "A real form can lie above another if it is made at high pressure or temperature. DFT can also misrank two forms, as r²SCAN puts rutile above anatase, and hcp Co above bcc.", "Er is calculated as trivalent, with its 4f electrons held in the core, so their moment and levels are left out. Its PAW file is pslibrary's, regenerated with an added f projector that was set by agreement with VASP.", "The gap in r²SCAN is usually too narrow, but the 4f levels that are left out, above all Pr's and Tb's, can really lie inside a wide gap, and make the real one narrower still."], "caution": "The crystal's structure or ground state is in some doubt; see the notes after the results.", "structure": {"cell": {"a": 9.887, "b": 4.022, "c": 18.625}, "sites": [["Er", "4c", 0.0751, 0.25, 0.0807], ["Er", "4c", 0.0912, 0.25, 0.4163], ["Er", "4c", 0.2586, 0.25, 0.7381], ["Se", "4c", 0.3343, 0.25, 0.0143], ["Se", "4c", 0.335, 0.25, 0.3398], ["Se", "4c", 0.4969, 0.25, 0.8213], ["F", "4c", 0.1864, 0.25, 0.1952], ["F", "4c", 0.3515, 0.25, 0.6287], ["F", "4c", 0.5073, 0.25, 0.5338]], "relaxed_in": "r²SCAN", "starting_structure": "a measured one from the Crystallography Open Database"}, "values": {"mean_charges_e": {"Er": 2.1, "Se": -1.29, "F": -0.82}, "charges_of_unlike_sites_e": {"Er1": 2.27, "Er2": 1.91, "Er3": 2.13}, "mean_basin_volumes_Å3": {"Er": 14.3, "Se": 34.6, "F": 12.8}}, "ground_state": {"method": "r²SCAN", "program": "our DFT code", "energy_above_hull_meV_per_atom": 21, "magnetic_order_without_4f_moments": "none"}, "notes_on_the_results": {"notes": ["The remaining notes are on the crystal's structure and ground state.", "The crystal's relaxation moved far from the starting structure.", "The crystal lies 21 meV per atom above another structure of this formula, in space group Pnma too but with its atoms arranged differently."]}, "run_times": {"this_property": ["Our DFT code, r²SCAN single point with Bader charges (36 atoms, 48 k-points): 42 s on 16 vCPUs (AMD EPYC)."]}}